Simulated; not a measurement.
{"formula": "Rb3TlCl6", "space_group": "P2_1/c", "property": "electronic permittivity and Born charges", "method": {"name": "HSE06 perturbation theory, with the ions held, on the structure from r²SCAN+rVV10", "program": "dft", "known_error": "In our tests of HSE06 on 19 crystals without moments, the electronic permittivity was typically 2% from the measured one, and at worst 35% too low."}, "notes": ["The indices and the reflectance, at normal incidence, hold well below the gap and above the vibrations, and the polarisability is by Clausius and Mossotti's relation. A single permittivity is a mean over directions, and the single index and the reflectance follow from the mean electronic permittivity. The principal indices are listed lowest first, and the birefringence is their spread.", "Tensors have x along a and y in the plane of a and b, and a Born tensor is that of the atom at its site's listed position, with a row for each direction of the field. An element's sites are numbered in the structure's order.", "The structure's stability wasn't tested in HSE06.", "The values leave out spin–orbit coupling.", "The remaining notes are on the crystal's structure and ground state.", "The gap of a halide in r²SCAN+rVV10 is typically 25 to 35% too narrow, by our tests."], "values": {"electronic_permittivity": 2.79, "refractive_index": 1.67, "principal_refractive_indices": [1.661, 1.668, 1.679], "birefringence": 0.018, "reflectance_below_the_gap": 0.063, "electronic_polarisability_Å3_per_formula_unit": 27.3, "electronic_permittivity_tensor": [[2.82, 0, 0], [0, 2.76, 0], [0, 0, 2.78]], "born_charges_e": [{"site": "Rb1", "mean": 1.24, "tensor": [[1.21, -0.02, -0.02], [0.01, 1.24, 0.11], [-0.02, 0.11, 1.28]]}, {"site": "Rb2", "mean": 1.31, "tensor": [[1.36, -0.02, -0.06], [0.04, 1.35, 0.02], [-0.07, -0.02, 1.22]]}, {"site": "Rb3", "mean": 1.22, "tensor": [[1.27, 0.04, 0.09], [0.11, 1.18, 0.01], [0.12, -0.04, 1.21]]}, {"site": "Tl1", "mean": 3.21, "tensor": [[3.22, 0.03, -0.05], [0.07, 3.13, -0.08], [0.02, 0.02, 3.27]]}, {"site": "Tl2", "mean": 3.3, "tensor": [[3.4, -0.04, 0.06], [-0.03, 3.18, 0.01], [0.03, -0.05, 3.31]]}, {"site": "Cl1", "mean": -1.2, "tensor": [[-1.04, 0.18, -0.09], [0.22, -1.46, 0.27], [-0.15, 0.33, -1.1]]}, {"site": "Cl2", "mean": -1.16, "tensor": [[-1.53, -0.01, 0.35], [0, -0.79, 0.01], [0.38, 0.05, -1.16]]}, {"site": "Cl3", "mean": -1.17, "tensor": [[-1.12, -0.21, -0.27], [-0.26, -1.17, -0.36], [-0.31, -0.35, -1.23]]}, {"site": "Cl4", "mean": -1.15, "tensor": [[-1.3, 0.44, 0.08], [0.42, -1.22, -0.04], [0.08, -0.05, -0.93]]}, {"site": "Cl5", "mean": -1.18, "tensor": [[-1.16, 0.37, -0.23], [0.35, -1.24, 0.28], [-0.21, 0.29, -1.15]]}, {"site": "Cl6", "mean": -1.16, "tensor": [[-1.0, -0.08, 0.15], [-0.08, -1.05, 0.25], [0.15, 0.24, -1.43]]}]}, "structure": {"cell": {"a": 13.186, "b": 7.868, "c": 12.403, "beta": 107.83}, "sites": [["Rb", "4e", 0.0952, 0.0486, 0.3588], ["Rb", "4e", 0.316, 0.5642, 0.2623], ["Rb", "4e", 0.3176, 0.0697, 0.1166], ["Tl", "2a", 0, 0, 0], ["Tl", "2d", 0.5, 0, 0.5], ["Cl", "4e", 0.099, 0.2227, 0.6076], ["Cl", "4e", 0.1228, 0.4985, 0.376], ["Cl", "4e", 0.1276, 0.6907, 0.6509], ["Cl", "4e", 0.3464, 0.7012, 0.0064], ["Cl", "4e", 0.348, 0.2086, 0.3932], ["Cl", "4e", 0.4987, 0.6404, 0.8075]], "relaxed_in": "r²SCAN+rVV10", "starting_structure": "a measured one from the Crystallography Open Database"}, "ground_state": {"method": "r²SCAN+rVV10", "program": "dft", "energy_above_hull_meV_per_atom": 0, "magnetic_order": "none"}, "run_times": {"this_property": ["HSE06 single point (40 atoms, 9 k-points): 74 s on 16 vCPUs (Intel Xeon).", "HSE06 DFPT permittivity and Born charges with their ground state (40 atoms, 9 k-points, further k-points of its own for the field's response): 4.4 min on 32 vCPUs (Intel Xeon).", "Together these used 2.7 vCPU-hours."]}}